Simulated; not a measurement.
{"series": "Ions by the loss of F from SnF₃₋ₙIₙ, in the gas", "what_changes": "the number of F ligands that I replaces, n", "about": "These values are gathered from the members' own records, and the series may have further members that aren't given here. A pair of members is compared in the methods that have both. The methods disagree on it if two put it in opposite orders, each by more than any stated margin, and it's otherwise too close to tell if one is within that margin. Signs are counted likewise. A percentage is null where the mean size is within the margin. Agreement between methods doesn't show that they're right.", "quantities": [{"quantity": "the threshold at 0 K of dissociative attachment, with the electron on what is lost, in eV", "methods_and_checks": ["A threshold is the least energy that an electron has to bring for the parts at rest, with no barrier or resonance calculated, and a negative one means that the step gives out energy. Single points in PySCF, in a triple-zeta basis with diffuse functions (quadruple zeta for CCSD(T)), on ωB97X-D3(BJ) structures, with a shared spin–orbit shift and, unless the value is vertical, zero-point energy. A member may never have been made. Each ion has the lowest form that any start reached. Other isomers weren't searched for, and may lie lower. Thresholds of attachment aren't checked against measurements."], "members": [{"member": "e⁻ + SnF3 → SnF2 + F⁻", "ωB97M-V": -0.77, "PBE0-D3(BJ)": -0.66, "r²SCAN-D4": -0.5, "B2GP-PLYP-D3(BJ)": -0.88, "CCSD(T)": -0.78}, {"member": "e⁻ + SnF2I → SnFI + F⁻", "ωB97M-V": -0.36, "PBE0-D3(BJ)": -0.29, "r²SCAN-D4": -0.14, "B2GP-PLYP-D3(BJ)": -0.48, "CCSD(T)": -0.38}, {"member": "e⁻ + SnFI2 → SnI2 + F⁻", "ωB97M-V": -0.15, "PBE0-D3(BJ)": -0.12, "r²SCAN-D4": 0.04, "B2GP-PLYP-D3(BJ)": -0.29, "CCSD(T)": -0.18}], "agreement": {"margin": 0.05, "all methods": {"on_each_member's_sign": {"agree": 2, "disagree": 0, "too_close_to_tell": 1}, "on_each_pair's_order": {"agree": 3, "disagree": 0}}, "PBE0-D3(BJ) against ωB97M-V": {"on_each_member's_sign": {"agree": 3, "disagree": 0}, "on_each_pair's_order": {"agree": 3, "disagree": 0}, "mean_difference": 0.07, "mean_absolute_difference_as_percent_of_the_mean_size": 16.4, "mean_absolute_difference_in_changes_between_members_as_percent_of_their_mean_size": 12.9}, "r²SCAN-D4 against ωB97M-V": {"on_each_member's_sign": {"agree": 2, "disagree": 0, "too_close_to_tell": 1}, "on_each_pair's_order": {"agree": 3, "disagree": 0}, "mean_difference": 0.227, "mean_absolute_difference_as_percent_of_the_mean_size": 53.1, "mean_absolute_difference_in_changes_between_members_as_percent_of_their_mean_size": 12.9}, "B2GP-PLYP-D3(BJ) against ωB97M-V": {"on_each_member's_sign": {"agree": 3, "disagree": 0}, "on_each_pair's_order": {"agree": 3, "disagree": 0}, "mean_difference": -0.123, "mean_absolute_difference_as_percent_of_the_mean_size": 28.9, "mean_absolute_difference_in_changes_between_members_as_percent_of_their_mean_size": 4.8}, "CCSD(T) against ωB97M-V": {"on_each_member's_sign": {"agree": 3, "disagree": 0}, "on_each_pair's_order": {"agree": 3, "disagree": 0}, "mean_difference": -0.02, "mean_absolute_difference_as_percent_of_the_mean_size": 4.7, "mean_absolute_difference_in_changes_between_members_as_percent_of_their_mean_size": 3.2}}}, {"quantity": "the threshold at 0 K of dissociative ionisation, in eV", "methods_and_checks": ["A threshold is the least energy that an electron has to bring for the parts at rest, with no barrier or resonance calculated, and a negative one means that the step gives out energy. Single points in PySCF, in a triple-zeta basis with diffuse functions (quadruple zeta for CCSD(T)), on ωB97X-D3(BJ) structures, with a shared spin–orbit shift and, unless the value is vertical, zero-point energy. A member may never have been made. Each ion has the lowest form that any start reached. Other isomers weren't searched for, and may lie lower. The check that follows covers only the members that are marked as within it. On 16 measured thresholds of dissociative ionisation (of halomethanes, three hydrides and three carbonyls), ωB97M-V is off by a mean of 0.25 eV (2.1%), which passes the limit of 3% that was set beforehand, as do its trends."], "members": [{"member": "e⁻ + SnF3 → SnF2⁺ + F + 2 e⁻", "ωB97M-V": 13.62, "PBE0-D3(BJ)": 13.51, "r²SCAN-D4": 13.67, "B2GP-PLYP-D3(BJ)": 13.61, "CCSD(T)": 13.72}, {"member": "e⁻ + SnF2I → SnFI⁺ + F + 2 e⁻", "ωB97M-V": 12.08, "PBE0-D3(BJ)": 12.11, "r²SCAN-D4": 12.36, "B2GP-PLYP-D3(BJ)": 12.02, "CCSD(T)": 12.15}, {"member": "e⁻ + SnFI2 → SnI2⁺ (rearranged) + F + 2 e⁻", "note": "SnI2⁺ has 1 new I–I contact at a bonding distance (3.15 Å). So this value isn't comparable with an intact ion's.", "ωB97M-V": 11.93, "PBE0-D3(BJ)": 11.73, "r²SCAN-D4": 11.98, "B2GP-PLYP-D3(BJ)": 11.71, "CCSD(T)": 11.91}], "agreement": {"margin": 0.05, "all methods": {"on_each_member's_sign": {"agree": 3, "disagree": 0}, "on_each_pair's_order": {"agree": 3, "disagree": 0}}, "PBE0-D3(BJ) against ωB97M-V": {"on_each_member's_sign": {"agree": 3, "disagree": 0}, "on_each_pair's_order": {"agree": 3, "disagree": 0}, "mean_difference": -0.0933, "mean_absolute_difference_as_percent_of_the_mean_size": 0.9, "mean_absolute_difference_in_changes_between_members_as_percent_of_their_mean_size": 13.6}, "r²SCAN-D4 against ωB97M-V": {"on_each_member's_sign": {"agree": 3, "disagree": 0}, "on_each_pair's_order": {"agree": 3, "disagree": 0}, "mean_difference": 0.127, "mean_absolute_difference_as_percent_of_the_mean_size": 1.0, "mean_absolute_difference_in_changes_between_members_as_percent_of_their_mean_size": 13.6}, "B2GP-PLYP-D3(BJ) against ωB97M-V": {"on_each_member's_sign": {"agree": 3, "disagree": 0}, "on_each_pair's_order": {"agree": 3, "disagree": 0}, "mean_difference": -0.0967, "mean_absolute_difference_as_percent_of_the_mean_size": 0.8, "mean_absolute_difference_in_changes_between_members_as_percent_of_their_mean_size": 12.4}, "CCSD(T) against ωB97M-V": {"on_each_member's_sign": {"agree": 3, "disagree": 0}, "on_each_pair's_order": {"agree": 3, "disagree": 0}, "mean_difference": 0.05, "mean_absolute_difference_as_percent_of_the_mean_size": 0.5, "mean_absolute_difference_in_changes_between_members_as_percent_of_their_mean_size": 7.1}}}, {"quantity": "the threshold at 0 K of dissociative attachment, with the electron on what remains, in eV", "methods_and_checks": ["A threshold is the least energy that an electron has to bring for the parts at rest, with no barrier or resonance calculated, and a negative one means that the step gives out energy. Single points in PySCF, in a triple-zeta basis with diffuse functions (quadruple zeta for CCSD(T)), on ωB97X-D3(BJ) structures, with a shared spin–orbit shift and, unless the value is vertical, zero-point energy. A member may never have been made. Each ion has the lowest form that any start reached. Other isomers weren't searched for, and may lie lower. Thresholds of attachment aren't checked against measurements."], "members": [{"member": "e⁻ + SnF3 → SnF2⁻ + F", "ωB97M-V": 1.5, "PBE0-D3(BJ)": 1.44, "r²SCAN-D4": 1.63, "B2GP-PLYP-D3(BJ)": 1.43, "CCSD(T)": 1.51}, {"member": "e⁻ + SnF2I → SnFI⁻ + F", "ωB97M-V": 1.41, "PBE0-D3(BJ)": 1.35, "r²SCAN-D4": 1.54, "B2GP-PLYP-D3(BJ)": 1.37, "CCSD(T)": 1.42}, {"member": "e⁻ + SnFI2 → SnI2⁻ + F", "ωB97M-V": 1.24, "PBE0-D3(BJ)": 1.19, "r²SCAN-D4": 1.38, "B2GP-PLYP-D3(BJ)": 1.22, "CCSD(T)": 1.25}], "agreement": {"margin": 0.05, "all methods": {"on_each_member's_sign": {"agree": 3, "disagree": 0}, "on_each_pair's_order": {"agree": 3, "disagree": 0}}, "PBE0-D3(BJ) against ωB97M-V": {"on_each_member's_sign": {"agree": 3, "disagree": 0}, "on_each_pair's_order": {"agree": 3, "disagree": 0}, "mean_difference": -0.0567, "mean_absolute_difference_as_percent_of_the_mean_size": 4.1, "mean_absolute_difference_in_changes_between_members_as_percent_of_their_mean_size": 3.8}, "r²SCAN-D4 against ωB97M-V": {"on_each_member's_sign": {"agree": 3, "disagree": 0}, "on_each_pair's_order": {"agree": 3, "disagree": 0}, "mean_difference": 0.133, "mean_absolute_difference_as_percent_of_the_mean_size": 9.6, "mean_absolute_difference_in_changes_between_members_as_percent_of_their_mean_size": 3.8}, "B2GP-PLYP-D3(BJ) against ωB97M-V": {"on_each_member's_sign": {"agree": 3, "disagree": 0}, "on_each_pair's_order": {"agree": 3, "disagree": 0}, "mean_difference": -0.0433, "mean_absolute_difference_as_percent_of_the_mean_size": 3.1, "mean_absolute_difference_in_changes_between_members_as_percent_of_their_mean_size": 19.2}, "CCSD(T) against ωB97M-V": {"on_each_member's_sign": {"agree": 3, "disagree": 0}, "on_each_pair's_order": {"agree": 3, "disagree": 0}, "mean_difference": 0.01, "mean_absolute_difference_as_percent_of_the_mean_size": 0.7, "mean_absolute_difference_in_changes_between_members_as_percent_of_their_mean_size": 0.0}}}]}